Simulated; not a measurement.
{"formula": "La2O2(CO3)", "space_group": "C2/c", "property": "electric field gradients and quadrupole couplings", "method": {"name": "r²SCAN", "program": "dft", "known_error": "In our tests on 74 crystals, 83 quadrupole couplings of various elements lay typically 10% from the measured ones, and within 25% four times in five, though small ones can be far off."}, "notes": ["The gradients are for atoms at rest. Vzz is the tensor's principal value of largest size. A coupling is the size of eQVzz/h, for the isotope's tabulated quadrupole moment Q (Stone, IAEA, INDC(NDS)-0833, 2021). A site's number counts its element's sites in the structure's order.", "The remaining notes are on the crystal's structure and ground state.", "The gap in r²SCAN is typically 20 to 30% too narrow, by our tests."], "caution": "Some of these results are doubtful; see the notes after them.", "values": {"sites": {"La1": {"Vzz_1e21_V_per_m2": -4.89, "asymmetry": 0.74, "Vzz_axis": "towards a neighbouring O", "isotope": "139La", "quadrupole_coupling_size_MHz": 24.4, "highest_NQR_line_MHz": 4.92}, "La2": {"Vzz_1e21_V_per_m2": -9.0, "asymmetry": 0.4, "Vzz_axis": "towards a neighbouring O", "isotope": "139La", "quadrupole_coupling_size_MHz": 44.8, "highest_NQR_line_MHz": 9.45}, "La3": {"Vzz_1e21_V_per_m2": -5.32, "asymmetry": 0.66, "Vzz_axis": "towards a neighbouring O", "isotope": "139La", "quadrupole_coupling_size_MHz": 26.5, "highest_NQR_line_MHz": 5.42}, "C1": {"Vzz_1e21_V_per_m2": 3.1, "asymmetry": 0.1}, "C2": {"Vzz_1e21_V_per_m2": 3.11, "asymmetry": 0.08}, "O1": {"Vzz_1e21_V_per_m2": 10.6, "asymmetry": 0.97, "isotope": "17O", "quadrupole_coupling_size_MHz": 6.58, "highest_NQR_line_MHz": 1.75}, "O2": {"Vzz_1e21_V_per_m2": 12.2, "asymmetry": 0.83, "isotope": "17O", "quadrupole_coupling_size_MHz": 7.52, "highest_NQR_line_MHz": 2.05}, "O3": {"Vzz_1e21_V_per_m2": -1.99, "asymmetry": 0.03, "isotope": "17O", "quadrupole_coupling_size_MHz": 1.23, "highest_NQR_line_MHz": 0.369}, "O4": {"Vzz_1e21_V_per_m2": -0.38, "asymmetry": 0.23, "isotope": "17O", "quadrupole_coupling_size_MHz": 0.238, "highest_NQR_line_MHz": 0.071}, "O5": {"Vzz_1e21_V_per_m2": 12.1, "asymmetry": 0.84, "isotope": "17O", "quadrupole_coupling_size_MHz": 7.5, "highest_NQR_line_MHz": 2.04}, "O6": {"Vzz_1e21_V_per_m2": 12.2, "asymmetry": 0.83, "isotope": "17O", "quadrupole_coupling_size_MHz": 7.52, "highest_NQR_line_MHz": 2.05}, "O7": {"Vzz_1e21_V_per_m2": 10.7, "asymmetry": 0.97, "isotope": "17O", "quadrupole_coupling_size_MHz": 6.61, "highest_NQR_line_MHz": 1.75}, "O8": {"Vzz_1e21_V_per_m2": -0.42, "asymmetry": 0.18, "isotope": "17O", "quadrupole_coupling_size_MHz": 0.258, "highest_NQR_line_MHz": 0.077}}}, "structure": {"cell": {"a": 12.234, "b": 7.064, "c": 16.494, "beta": 104.3}, "sites": [["La", "8f", 0.0518, 0.0871, 0.4051], ["La", "8f", 0.1136, 0.4185, 0.5969], ["La", "8f", 0.2164, 0.419, 0.9055], ["C", "4e", 0, 0.804, 0.25], ["C", "8f", 0.1931, 0.223, 0.2498], ["O", "4e", 0, 0.9851, 0.25], ["O", "8f", 0.0235, 0.2838, 0.8205], ["O", "8f", 0.0667, 0.4157, 0.4475], ["O", "8f", 0.103, 0.0815, 0.559], ["O", "8f", 0.1248, 0.2682, 0.1799], ["O", "8f", 0.1743, 0.2658, 0.321], ["O", "8f", 0.2168, 0.3677, 0.7514], ["O", "8f", 0.2296, 0.0844, 0.9408]], "relaxed_in": "r²SCAN", "starting_structure": "a calculated one from the Materials Project"}, "ground_state": {"method": "r²SCAN", "program": "dft", "energy_above_hull_meV_per_atom": 0, "magnetic_order": "none"}, "notes_on_the_results": {"notes": ["Where the asymmetry is near 1, Vzz's sign and axis say little."]}, "run_times": {"this_property": ["r²SCAN single point with electric field gradients (48 atoms, 64 k-points): 24 s on 16 vCPUs (AMD EPYC)."]}}